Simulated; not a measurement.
{"formula": "TiNbCo", "space_group": "Cmcm", "property": "relaxed structure and formation energy", "method": {"name": "r²SCAN", "program": "dft", "known_error": "On magnetic metals in our tests, it missed measured formation enthalpies by 0.08 eV per atom and volumes by 2% on average. Its competing phases and elements may have used any of our builds. Put on one zero, their energies agreed within 0.13 meV per atom in nine of ten, but about one magnetic run in fifty ended in another state."}, "notes": ["A learned potential took the relaxation's first steps, and DFT finished it. No distortion of lower symmetry was looked for, except any that an order of spins or orbitals brings, so the crystal may be unstable against one.", "The hull is built from a list of measured and predicted phases of these elements, in the same method. Most of those were relaxed by a learned potential and then loosely by DFT, which in a few left the potential's cell as it was.", "In our tests the cohesive energies of 22 transition metals missed by 0.4 eV per atom on average, and a compound carries its elements' errors in proportion.", "The states at the Fermi level are averaged over about 0.1 eV.", "The formation energy is relative to ω-Ti (lower in r²SCAN than its usual form), bcc Nb and ferromagnetic fcc Co (lower in r²SCAN than its usual form).", "Our list of phases has no other structure of this formula, so none was compared.", "r²SCAN puts the magnetic metals Cr, Fe and Co too low in energy beside many of their compounds, so one that has been made can seem unstable, most of all where that element is among its competing phases. In our tests, the formation energies of CoSb, Co₂P, Zr₂Co, HfCo₂, FeGe, FeSi and Cr₃Si lay about 0.1 to 0.2 eV per atom above measured ones, but those of Pt's alloys with Cr or Fe (CrPt₃, FePt, FePt₃ and Fe₃Pt) lay about as far below.", "r²SCAN can give a metal moments that are too large, or that the real one lacks, and can choose the wrong order."], "structure": {"cell": {"a": 4.307, "b": 9.875, "c": 4.293}, "sites": [["Ti", "4c", 0, 0.095, 0.25], ["Nb", "4c", 0, 0.4071, 0.25], ["Co", "4c", 0, 0.7507, 0.25]], "relaxed_in": "r²SCAN", "before_relaxation": {"source": "a calculated one from the Alexandria database", "space_group": "Cmcm", "cell": {"a": 4.334, "b": 9.667, "c": 4.32}, "sites": [["Ti", "4c", 0, 0.0955, 0.25], ["Nb", "4c", 0, 0.4067, 0.25], ["Co", "4c", 0, 0.7541, 0.25]]}}, "values": {"formation_energy_eV_per_atom": -0.168, "energy_above_hull_meV_per_atom": 104, "cohesive_energy_eV_per_atom": 5.45, "band_gap_eV": 0.0, "states_at_fermi_level_per_eV_per_atom": 0.46, "unenhanced_sommerfeld_coefficient_mJ_per_K2_per_mol_of_atoms": 1.08, "density_g_per_cm3": 7.26, "volume_Å3_per_atom": 15.22, "magnetic_order": "ferromagnetic", "kind_of_order_is_decided_in_this_method": true, "net_moment_μB_per_formula_unit": 0.91, "dimensions_of_bonding": 3, "is_polar": false, "nearest_neighbours_Å": {"Ti–Co": 2.63, "Nb–Co": 2.65}, "neighbours": {"Ti": "4 Co (2 at 2.63 and 2 at 2.65 Å), 7 Nb (2 at 2.84, 4 at 3.04 and 1 at 3.08 Å) and 2 Ti at 2.85 Å", "Nb": "4 Co at 2.65 Å, 2 Nb at 2.82 Å and 7 Ti (2 at 2.84, 4 at 3.04 and 1 at 3.08 Å)", "Co": "4 Ti (2 at 2.63 and 2 at 2.65 Å), 4 Nb at 2.65 Å and 4 Co at 3.04 Å"}, "lowest_mixture_of_other_formulas": [{"formula": "TiCo", "space_group": "Pm-3m", "share_of_atoms": 0.667, "formation_energy_eV_per_atom": -0.408, "structure_is_from": "the Materials Project"}, {"formula": "Nb", "share_of_atoms": 0.333}], "energy_above_that_mixture_meV_per_atom": 104}, "run_times": {"relaxation_and_ground_state": ["The learned potential PET-OMat, first guess at the structure, which DFT may not use (6 atoms): 8 s on 4 vCPUs (AMD EPYC).", "r²SCAN single point, 10 runs: from 5 s (6 atoms, 420 k-points, light settings) to 59 s (12 atoms, 210 k-points, spin-polarised, light settings) on 4 vCPUs, summing to 3.4 min.", "r²SCAN single point, 8 runs (spin-polarised): from 6 s (12 atoms, 192 k-points, light settings) to 52 s (24 atoms, 256 k-points) on 16 vCPUs, summing to 2.2 min.", "r²SCAN relaxation, 5 runs (spin-polarised): from 8 s (6 atoms, 420 k-points, 6 steps) to 46 s (24 atoms, 100 k-points, 6 steps) on 16 vCPUs, summing to 1.8 min.", "r²SCAN single point with band energies (6 atoms, 1,024 k-points, bands at 382 k-points, spin-polarised): 20 s on 16 vCPUs (Intel Xeon).", "Together these used 83 vCPU-minutes."]}}